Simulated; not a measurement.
{"formula": "Ag3PSe4", "space_group": "Pmn2_1", "property": "point defect", "of": {"defect": "Br on Se's site", "site": ["Se", "2a", 0, 0.8105, 0.0744]}, "method": {"name": "r²SCAN supercell at one k-point, searched from several starting structures in PBEsol, corrected for its size, and set against HSE06's band edges", "program": "VASP 6.6.1, with our DFT code for the band edges and the permittivity, and pydefect 0.10.1 for the correction", "known_error": "Twenty donors' levels were 0.15 eV from measured ones on average, but the seven deeper than 0.1 eV were 0.4 off and the worst 1.4; formation energies were 0.5 eV off for Schottky and Frenkel pairs, nearly all in halides, and a like calculation of neutral oxygen vacancies was 0.8 eV off."}, "notes": ["Br₂ is taken as no richer than at 1000 K and 1 bar, and all else is at 0 K.", "The remaining notes are on the crystal's structure and ground state.", "r²SCAN puts Cu's and Ag's filled d levels too high, so such a compound's gap is typically 0.6 to 1.1 eV too narrow, and can close."], "caution": "Some of these results are doubtful; see the notes after them.", "structure": {"cell": {"a": 7.959, "b": 7.343, "c": 6.674}, "sites": [["Ag", "2a", 0, 0.1622, 0], ["Ag", "4b", 0.2045, 0.2793, 0.3778], ["P", "2a", 0, 0.7984, 0.4077], ["Se", "2a", 0, 0.0645, 0.5694], ["Se", "2a", 0, 0.8105, 0.0744], ["Se", "4b", 0.2252, 0.6372, 0.5032]], "relaxed_in": "r²SCAN", "starting_structure": "a calculated one from the Materials Project"}, "values": {"host_band_gap_eV": 1.41, "stable_charges": [1, 0, -1], "transition_levels": [{"charges": "+1/0", "above_valence_band_eV": 0.61, "below_conduction_band_eV": 0.79}, {"charges": "0/-1", "above_valence_band_eV": 0.69, "below_conduction_band_eV": 0.71}], "formation_energy_with_fermi_level_at_valence_band_top_eV": {"+1": 0.75, "0": 1.36, "-1": 2.06}, "formation_energy_with_fermi_level_in_mid_gap_eV": 1.36, "growth_for_these_energies": {"favours_the_defect": "most", "chemical_potentials_from_elements_at_0_K_eV": {"Br": -1.08, "Se": 0.0}, "in_equilibrium_with": ["Br₂ gas at 1000 K and 1 bar", "solid Ag₂PSe₃ from the Materials Project", "solid Ag₇PSe₆ from the Materials Project"]}, "unpaired_electrons": {"+1": 0, "0": 1, "-1": 0}, "capture_of_a_carrier": {"charge_before": 0, "captures": "electron", "zero_phonon_line_eV": 0.71, "relaxation_energy_eV": 0.59, "mean_phonon_energy_meV": 21, "huang_rhys_factor": null, "classical_barrier_to_nonradiative_capture_eV": 0.01, "emission_peak_if_radiative_eV": null, "emission_width_at_300_K_eV": null}}, "ground_state": {"method": "r²SCAN", "program": "our DFT code", "energy_above_hull_meV_per_atom": 2, "magnetic_order": "none"}, "notes_on_the_results": {"notes": ["Charges from +1 to −1 were calculated, in a supercell of 48 atoms whose images lie 9.9 Å apart. There, at one mean-value k-point, away from Γ, VASP relaxed eleven defect structures with PBEsol, and then, with r²SCAN, the best at each charge that the defect held. A relaxation stops, often at its first step in the second functional, once it is predicted to gain under 4 meV more in the first or 8 meV in the second, and that gain is counted. One that runs out of steps may have up to 50 meV left. The size correction (after Kumagai and Oba) uses a static permittivity of 10.7 to 11.8 by axis. Of three sites it is on the one that is lowest at a charge of +1, by 0.02 and 0.04 eV in PBEsol. Its other charges were started only there, and on another site its levels may differ.", "Aligned by the mean electrostatic potential, HSE06's valence-band top lies 0.38 eV below r²SCAN's, and its conduction-band bottom 0.21 eV above r²SCAN's, whose gap is 0.82 eV with the supercell's settings. Unless it is said below, a deep level stays put while those edges move, so its depth changes by that edge's shift.", "At a charge of +1, it has 1 P at 2.39 Å and 3 Ag at 2.83 to 3.23 Å, where Se had 1 P at 2.23 Å and 3 Ag at 2.63 to 2.77 Å. At a charge of 0, with one unpaired electron and 55% of the atoms' spin on one P, one Br and one Se, it has 3 Ag at 2.72 to 2.80 Å and 1 P at 2.96 Å, where Se had 1 P at 2.23 Å and 3 Ag at 2.63 to 2.77 Å, and lies 0.5 Å off the site. At a charge of −1, it has 3 Ag at 2.72 to 2.77 Å and 1 P at 3.20 Å, where Se had 1 P at 2.23 Å and 3 Ag at 2.63 to 2.77 Å, and lies 1.0 Å off the site.", "These energies put the crystal 2 meV per atom above its competing phases of other formulas, which is within the functional's error, so it is taken as level with them, which narrows the chemical potentials' range or fixes them.", "At a charge of 0 the defect can capture an electron from the conduction-band bottom, which frees 0.71 eV. The atoms then move, by 10.5 amu^½ Å in mass-weighted distance, and give 0.59 eV to phonons, so the emission peaks at 0.12 eV. Of that relaxation, 0.07 eV is the correction for the cell's size, mostly for the ions' polarisation beyond it. The motion and its forces are only those within the cell. By the forces that set off that motion, the phonons' mean energy is 21 meV, and so the Huang–Rhys factor is 29. That makes the band 0.26 eV wide at half its height in the cold, and 0.42 eV at 300 K. The two states' parabolas cross 0.01 eV up, which is the classical barrier to capture without light. Any error in HSE06's gap passes into these energies. Stiff modes rule the phonons' mean energy, and far softer ones the atoms' motion, so that Huang–Rhys factor can't be trusted. By these energies so much of what the capture frees goes to phonons that it would hardly give light, so its peak and width are only for information. In our tests in GaN, this method's emission peaks were 0.15 to 0.9 eV too low.", "The charge 0 is stable by only 0.04 eV, which is within this method's error, so it may not be stable at all. Only the nearest neighbours are listed, so longer bonds may be left out.", "The remaining notes are on the crystal's structure and ground state.", "The crystal's relaxation moved far from the starting structure."]}, "run_times": {"this_property": ["Our DFT code, r²SCAN single point (16 atoms, 36 k-points): 24 s on 4 vCPUs (AMD EPYC).", "Our DFT code, HSE06 single point with band energies (16 atoms, 54 k-points, bands at 1 k-point): 6.0 min on 16 vCPUs (Intel Xeon).", "Our DFT code, r²SCAN single point with band energies (16 atoms, 54 k-points, bands at 4 k-points): 28 s on 4 vCPUs (AMD EPYC).", "Our DFT code, r²SCAN DFPT Γ-point phonons, permittivity and Born charges with their ground state (16 atoms, 72 k-points, 252-point k-mesh for the density and further k-points of its own for the field's response): 6.7 min on 16 vCPUs (Intel Xeon).", "pydefect, finite-size charge corrections, 12 runs: 1 to 2 s each on 4 vCPUs (AMD EPYC), summing to 23 s.", "Its runs, timed or not, include those on the perfect crystal, and any on an element, but not those behind its hull of competing phases."]}}